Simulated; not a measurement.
{"formula": "RhPt3Sn2", "space_group": "Pmc2_1", "property": "relaxed structure and formation energy", "method": {"name": "r²SCAN", "program": "our DFT code", "known_error": "On alloys and other crystals with few anions or none in our tests, it missed measured formation enthalpies by 0.05 eV per atom and volumes by 1.5% on average. Its competing phases and elements may have used any of our builds. Put on one zero, their energies agreed within 0.13 meV per atom in nine of ten, but about one magnetic run in fifty ended in another state."}, "notes": ["A learned potential took the relaxation's first steps, and DFT finished it. No distortion of lower symmetry was looked for, except any that an order of spins or orbitals brings, so the crystal may be unstable against one.", "The values with spin–orbit coupling rest on a further run, with no atom moved. All the others leave it out. In our tests on six compounds, our DFT code and VASP differed by 0.01 eV per atom on average in the coupling's effect on the formation energy.", "The hull is built from a list of measured and predicted phases of these elements, in the same method. Most of those were relaxed by a learned potential and then loosely by DFT, which in a few left the potential's cell as it was.", "In our tests the cohesive energies of 22 transition metals missed by 0.4 eV per atom on average, and a compound carries its elements' errors in proportion.", "The states at the Fermi level are averaged over about 0.1 eV.", "A label such as Pt1 counts that element's sites, in the structure's order.", "The formation energy is relative to fcc Rh, fcc Pt and grey Sn.", "Our list of phases has no other structure of this formula, so none was compared.", "r²SCAN puts grey tin, the reference for Sn, about 0.1 eV per atom too far below white tin, the metal (against the real difference in Mehl et al., arXiv:2010.07168). So a metal's formation energy can be about 0.1 eV too high for each Sn atom, as our fit to measured intermetallics also finds, with a wide scatter. That changes its energy above the hull only where elemental Sn is a competing phase."], "structure": {"cell": {"a": 4.004, "b": 8.431, "c": 6.004}, "sites": [["Rh", "2a", 0, 0.0387, 0], ["Pt", "2a", 0, 0.3335, 0.4525], ["Pt", "2b", 0.5, 0.171, 0.709], ["Pt", "2b", 0.5, 0.4573, 0.1679], ["Sn", "2a", 0, 0.3447, 0.8997], ["Sn", "2b", 0.5, 0.1424, 0.2673]], "relaxed_in": "r²SCAN", "before_relaxation": {"source": "a calculated one from the Alexandria database", "space_group": "Pmc2_1", "cell": {"a": 4.155, "b": 8.417, "c": 5.902}, "sites": [["Rh", "2a", 0, 0.0401, 0], ["Pt", "2a", 0, 0.3236, 0.4304], ["Pt", "2b", 0.5, 0.1765, 0.7098], ["Pt", "2b", 0.5, 0.4634, 0.1572], ["Sn", "2a", 0, 0.3495, 0.8917], ["Sn", "2b", 0.5, 0.1402, 0.2572]]}}, "values": {"formation_energy_eV_per_atom": -0.382, "energy_above_hull_meV_per_atom": 77, "cohesive_energy_eV_per_atom": 5.22, "band_gap_eV": 0.0, "states_at_fermi_level_per_eV_per_atom": 0.32, "unenhanced_sommerfeld_coefficient_mJ_per_K2_per_mol_of_atoms": 0.76, "density_g_per_cm3": 15.17, "volume_Å3_per_atom": 16.89, "magnetic_order": "none", "formation_energy_with_spin_orbit_eV_per_atom": -0.343, "band_gap_with_spin_orbit_eV": 0.0, "states_at_fermi_level_with_spin_orbit_per_eV_per_atom": 0.33, "dimensions_of_bonding": 3, "is_polar": true, "nearest_neighbours_Å": {"Rh–Sn": 2.65, "Pt–Sn": 2.66}, "neighbours": {"Rh": "5 Sn (1 at 2.65, 2 at 2.71 and 2 at 2.88 Å), 5 Pt (2 at 2.88, 2 at 2.95 and 1 at 3.15 Å) and 2 Rh at 3.07 Å [distorted cuboctahedron]", "Pt1": "5 Sn (4 at 2.69 to 2.80 and 1 at 3.32 Å), 6 Pt (2 at 2.83, 2 at 2.87 and 2 at 2.96 Å) and 1 Rh at 3.15 Å", "Pt2": "5 Sn (4 at 2.66 to 2.73 and 1 at 3.36 Å), 3 Pt (2 at 2.87 and 1 at 3.14 Å) and 4 Rh (2 at 2.88 and 2 at 2.95 Å)", "Pt3": "5 Sn (1 at 2.72, 2 at 2.74 and 2 at 2.95 Å) and 7 Pt at 2.83 to 3.14 Å [distorted cuboctahedron]", "Sn1": "1 Rh at 2.65 Å and 9 Pt (8 at 2.69 to 2.95 and 1 at 3.32 Å)", "Sn2": "6 Pt (5 at 2.66 to 2.80 and 1 at 3.36 Å) and 4 Rh (2 at 2.71 and 2 at 2.88 Å)"}, "shortest_distances_of_other_pairs_Å": {"Sn–Sn": 3.43}, "lowest_mixture_of_other_formulas": [{"formula": "Pt2RhSn", "space_group": "P4/mmm", "share_of_atoms": 0.667, "formation_energy_eV_per_atom": -0.384, "structure_is_from": "OQMD"}, {"formula": "PtSn", "space_group": "P6_3/mmc", "share_of_atoms": 0.333, "formation_energy_eV_per_atom": -0.607, "structure_is_from": "the Materials Project"}], "energy_above_that_mixture_meV_per_atom": 77}, "notes_on_the_results": {"notes": ["No lower state came from starting with parallel or opposed spins."]}, "run_times": {"relaxation_and_ground_state": ["The learned potential PET-MAD, first guess at the structure, which DFT may not use (12 atoms): 12 s on 4 vCPUs (AMD EPYC).", "Our DFT code, r²SCAN single point, 10 runs (12 atoms): from 26 s (192 k-points, light settings) to 69 s (420 k-points) on 4 vCPUs (Intel Xeon), summing to 6.8 min.", "Our DFT code, r²SCAN single point, 5 runs (spin-polarised, light settings): from 20 s (12 atoms, 168 k-points) to 79 s (24 atoms, 96 k-points) on 16 vCPUs, summing to 3.8 min.", "Our DFT code, r²SCAN relaxation (12 atoms, 210 k-points, 10 steps): 22 s on 16 vCPUs (AMD EPYC).", "Our DFT code, r²SCAN single point with band energies (12 atoms, 240 k-points, bands at 209 k-points): 39 s on 16 vCPUs (Intel Xeon).", "Our DFT code, r²SCAN single point with density of states (12 atoms, 108 k-points, 864-point k-mesh for the density of states): 13 s on 16 vCPUs (AMD EPYC).", "Our DFT code, r²SCAN+SOC single point with density of states (12 atoms, 108 k-points, 864-point k-mesh for the density of states): 2.2 min on 16 vCPUs (Intel Xeon).", "Together these used 2.4 vCPU-hours."]}}